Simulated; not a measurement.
{"formula": "TlBiS2", "space_group": "R-3m", "property": "point defect", "of": {"defect": "interstitial S"}, "method": {"name": "r²SCAN+rVV10 supercell at one k-point, searched from several starting structures in PBEsol, corrected for its size, and set against HSE06's band edges", "program": "VASP 6.6.1, with our DFT code for the band edges and the permittivity, and pydefect 0.10.1 for the correction"}, "notes": ["Charges from +4 to −2 were calculated, in a supercell of 48 atoms whose images lie 11.3 Å apart. There, at one mean-value k-point, away from Γ, VASP relaxed 23 defect structures with PBEsol, and then, with r²SCAN+rVV10, the best at each charge that the defect held. A relaxation stops, often at its first step in the second functional, once it is predicted to gain under 4 meV more in the first or 8 meV in the second, and that gain is counted. One that runs out of steps may have up to 50 meV left. The size correction (after Kumagai and Oba) uses a static permittivity of 63 to 101 by axis.", "The remaining notes are on the crystal's structure and ground state.", "The ground state's two gaps alone don't show whether spin–orbit coupling has inverted the bands.", "Without spin–orbit coupling, the gap in r²SCAN+rVV10 of a compound of Pb, Bi or Po can be far wider than the real one, as it is in PbTe and Bi₂Te₃.", "With spin–orbit coupling a gap in r²SCAN+rVV10 is usually too narrow, unless the bands are inverted, so it needn't be nearer the real one than the gap without."], "caution": "Some of these results are doubtful; see the notes after them.", "structure": {"cell": {"a": 4.095, "c": 22.098}, "sites": [["Tl", "3a", 0, 0, 0], ["Bi", "3b", 0, 0, 0.5], ["S", "6c", 0, 0, 0.2376]], "relaxed_in": "r²SCAN+rVV10", "starting_structure": "a measured one from the Crystallography Open Database"}, "values": {"host_band_gap_eV": 0.83, "stable_charges": [0], "transition_levels": [], "formation_energy_with_fermi_level_at_valence_band_top_eV": {"+4": 1.66, "+3": 1.83, "+2": 1.55, "+1": 1.35, "0": 1.02, "-1": 2.2, "-2": 2.72}, "formation_energy_with_fermi_level_in_mid_gap_eV": 1.02, "growth_for_these_energies": {"favours_the_defect": "most", "chemical_potentials_from_elements_at_0_K_eV": {"S": 0.0}, "in_equilibrium_with": ["elemental S"]}, "opposite_growth": {"chemical_potentials_from_elements_at_0_K_eV": {"S": -0.88}, "in_equilibrium_with": ["elemental Bi", "solid Tl₄Bi₂S₅ from the Materials Project"], "adds_to_formation_energy_eV": 0.88}}, "ground_state": {"method": "r²SCAN+rVV10", "program": "our DFT code", "energy_above_hull_meV_per_atom": 0, "magnetic_order": "none"}, "notes_on_the_results": {"notes": ["Aligned by the mean electrostatic potential, HSE06's valence-band top lies 0.15 eV below r²SCAN+rVV10's, and its conduction-band bottom 0.07 eV above r²SCAN+rVV10's, whose gap is 0.61 eV with the supercell's settings. These values leave out spin–orbit coupling, which narrows the ground state's gap by 0.52 eV. Unless it is said below, a deep level stays put while those edges move, so its depth changes by that edge's shift.", "The defect is neutral at every Fermi level, with no level in the gap. No positive state was found to be stable in the gap (though the crossing (+1/0) lies only 0.33 eV inside the valence band). No negative state was found to be stable in the gap (though the crossing (0/−2) lies only 0.02 eV inside the conduction band).", "At a charge of 0, it has 1 S at 2.11 Å.", "At a charge of −2 it or the atoms near it can rearrange, but the best such structure that was found misses being stable by 0.03 eV where it comes nearest: it has 1 Bi at 2.61 Å, 3 Tl at 2.74 to 2.77 Å and 2 S at 2.95 to 3.09 Å.", "Not every starting structure settled in the search for a distortion that traps a hole at a charge of −2, so a lower state at a charge of −1 may have been missed.", "At a charge of +3 and +1, where it isn't stable, the last carriers may be the band's own, which only so small a cell holds near the defect. Only its likeliest places were calculated, so a lower one may have been missed. Only the nearest neighbours are listed, so longer bonds may be left out."], "on_the_method": {"known_error": "This sort of defect wasn't checked systematically, but donors' levels deeper than 0.1 eV were 0.4 eV from measured ones on average, and anion vacancies' 0.6 eV; formation energies were 0.5 eV off for Schottky and Frenkel pairs, nearly all in halides, and a like calculation of neutral oxygen vacancies was 0.8 eV off."}}, "run_times": {"this_property": ["Our DFT code, r²SCAN single point, 2 runs (4 atoms): 3 s (100 k-points) and 3 s (392 k-points) on 4 vCPUs (AMD EPYC).", "Our DFT code, r²SCAN single point with band energies, 2 runs (4 atoms, 256 k-points): 3 s (bands at 14 k-points) and 5 s (bands at 150 k-points) on 4 vCPUs (AMD EPYC).", "Our DFT code, HSE06 single point with band energies (4 atoms, 196 k-points, bands at 1 k-point): 44 s on 16 vCPUs (Intel Xeon).", "Our DFT code, r²SCAN single point with band energies (4 atoms, 196 k-points, bands at 4 k-points): 7 s on 4 vCPUs (Intel Xeon).", "Our DFT code, r²SCAN DFPT Γ-point phonons, permittivity and Born charges with their ground state (4 atoms, 392 k-points, further k-points of its own for the field's response): 30 s on 16 vCPUs (Intel Xeon).", "Our DFT code, r²SCAN DFPT Γ-point phonons with their ground state (4 atoms, 1,728 k-points): 38 s on 16 vCPUs (Intel Xeon).", "pydefect, finite-size charge corrections, 24 runs: 2 to 6 s each on 4 vCPUs, summing to 74 s.", "Its runs, timed or not, include those on the perfect crystal, and any on an element, but not those behind its hull of competing phases."]}}